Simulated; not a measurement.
{"formula": "La5AgTe8", "space_group": "I-4", "property": "piezoelectric response", "method": {"name": "r²SCAN+rVV10, from the Berry phases and stresses of strained cells, the Born charges and the vibrations at Γ, at 0 K, with the response to a field in r²SCAN", "program": "dft", "known_error": "In our tests of r²SCAN on three crystals like wurtzite, d₃₃ was 2 to 20% from the measured one, and a soft crystal's coefficients, or those whose electrons' and atoms' parts largely cancel, can be much further off."}, "notes": ["The values leave out spin–orbit coupling.", "The remaining notes are on the crystal's structure and ground state.", "r²SCAN+rVV10 puts Cu's and Ag's filled d levels too high, so such a compound's gap is typically 0.6 to 1.1 eV too narrow, and can close.", "With spin–orbit coupling a gap in r²SCAN+rVV10 is usually too narrow, so it needn't be nearer the real one than the gap without."], "values": {"largest_longitudinal_e_C_per_m2": null, "largest_longitudinal_d_pC_per_N": null, "largest_shear_d_pC_per_N": null, "size_of_hydrostatic_d_pC_per_N": null, "largest_longitudinal_g_mV_m_per_N": null, "largest_thickness_coupling_k2_percent": null, "largest_shear_thickness_coupling_k2_percent": null, "largest_clamped_film_e31f_C_per_m2": null, "largest_harvesting_figure_GPa": null, "e_C_per_m2": null, "d_pC_per_N": null}, "structure": {"cell": {"a": 9.544, "c": 9.797}, "sites": [["Ag", "2a", 0, 0, 0], ["La", "2c", 0, 0.5, 0.25], ["La", "8g", 0.1267, 0.2518, 0.6318], ["Te", "8g", 0.0682, 0.313, 0.9571], ["Te", "8g", 0.0784, 0.1796, 0.3136]], "relaxed_in": "r²SCAN+rVV10", "starting_structure": "a calculated one from the Alexandria database"}, "ground_state": {"method": "r²SCAN+rVV10", "program": "dft", "energy_above_hull_meV_per_atom": 35, "magnetic_order": "none"}, "notes_on_the_results": {"notes": ["No reliable coefficients were found. The lowest vibration at Γ has a frequency of 17i cm⁻¹, which is within its error of zero, so the calculation can't tell whether the crystal would distort. That vibration's kinetic energy is 93% Ag."]}, "run_times": {"this_property": ["r²SCAN+rVV10 finite-difference Γ-point phonons with their ground state, 2 runs (14 atoms): 6.1 min (4×4×4 k-mesh) and 13 min (192 k-points) on 16 vCPUs (Intel Xeon).", "r²SCAN DFPT permittivity and Born charges with their ground state (14 atoms, 4×4×4 k-mesh, further k-points of its own for the field's response): 50 s on 16 vCPUs (Intel Xeon).", "Together these used 5.2 vCPU-hours."]}}